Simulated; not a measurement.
{"formula": "Ca3Au4In", "space_group": "R-3m", "property": "plasma frequency and Fermi velocity", "method": {"name": "r²SCAN", "program": "The DFT code and BoltzTraP2 26.3.1", "known_error": "In our tests on 28 metals, its plasma frequencies missed the measured ones by 13% in the median and were mostly too high, most of all in the magnets Fe and FeSn, at 1.7 and 2.6 times the measured."}, "notes": ["BoltzTraP2 interpolated the bands from 826 irreducible k-points. The sums over the Fermi surface are at 300 K, without spin–orbit coupling. The plasma frequency is Drude's, unscreened. All electrons are taken to have one mean free path λ, which isn't calculated. Correlations that make electrons heavier are left out."], "structure": {"cell": {"a": 5.034, "c": 24.601}, "sites": [["Ca", "3a", 0, 0, 0], ["Ca", "6c", 0, 0, 0.245], ["Au", "6c", 0, 0, 0.123], ["Au", "6c", 0, 0, 0.3742], ["In", "3b", 0, 0, 0.5]], "relaxed_in": "r²SCAN", "starting_structure": "a calculated one from the Alexandria database"}, "values": {"plasma_frequency_eV": 4.54, "rms_fermi_velocity_1e5_m_per_s": 6.69, "resistivity_times_mean_free_path_1e-16_ohm_m2": 17.2, "lowest_plasma_frequency_eV": 4.22, "highest_plasma_frequency_eV": 4.68, "resistivity_times_mean_free_path_along_best_axis_1e-16_ohm_m2": 15.8, "resistivity_times_mean_free_path_along_worst_axis_1e-16_ohm_m2": 20.7}, "ground_state": {"method": "r²SCAN", "program": "dft", "energy_above_hull_meV_per_atom": 56, "magnetic_order": "none"}, "notes_on_the_results": {"notes": ["The plasma frequency is 4.68 eV in the ab plane and 4.22 along c, with a root mean square of 4.54. On their own k-mesh, these sums have 0.40 states per eV and atom at the Fermi level.", "The resistivity times λ is 15.8 × 10⁻¹⁶ Ω m² in the ab plane and 20.7 along c, with a harmonic mean of 17.2."]}, "run_times": {"this_property": ["r²SCAN single point with band energies (8 atoms, 256 k-points, bands at 58 k-points): 17 s on 4 vCPUs (AMD EPYC).", "r²SCAN single point with band energies, 6 runs (8 atoms, 256 k-points): from 10 s (bands at 290 k-points) to 18 s (bands at 826 k-points) on 16 vCPUs (AMD EPYC), summing to 78 s.", "BoltzTraP2, band interpolation and Boltzmann transport, 4 runs (8 atoms, 5 bands): from 9 s (58 irreducible k-points) to 11 s (826 irreducible k-points) on 4 vCPUs (AMD EPYC), summing to 40 s.", "Together these used 25 vCPU-minutes."]}}